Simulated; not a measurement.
{"formula": "Y2Fe3Sn5", "space_group": "C2/m", "property": "Bader charges", "method": {"name": "r²SCAN, with Bader's analysis of the density", "program": "our DFT code", "known_error": "In our tests on over 100 crystals, our DFT code's and VASP's mean charges of an element differed by 0.01 e in the median, and by about 0.3 e at most, in perchlorates, where our DFT code's match a calculation with all the electrons."}, "notes": ["Sites are numbered by element in the order of the structure's list, and are given only where an element's atoms differ by 0.05 e or more.", "A Bader charge is not an oxidation state: in a salt it's usually smaller, and in an alloy it also counts how the atoms share the space.", "Our own script averages the atoms' charges, and gives any maximum of the density on a bond between two like atoms of a non-metal or metalloid to those atoms.", "Electrons between the atoms, as in an electride, count as an atom's unless the density has a maximum there.", "The values leave out spin–orbit coupling.", "The remaining notes are on the crystal's structure and ground state.", "r²SCAN puts the magnetic metals Cr, Fe and Co too low in energy beside many of their compounds, so one that has been made can seem unstable, most of all where that element is among its competing phases.", "r²SCAN can give a metal moments that are too large, or that the real one lacks, and can choose the wrong order."], "structure": {"cell": {"a": 16.653, "b": 6.159, "c": 10.366, "beta": 127.34}, "sites": [["Y", "4i", 0.1496, 0, 0.8871], ["Y", "4i", 0.3429, 0, 0.5706], ["Fe", "4g", 0, 0.2019, 0], ["Fe", "4i", 0.1486, 0, 0.5768], ["Fe", "4i", 0.3544, 0, 0.2681], ["Sn", "4h", 0, 0.2518, 0.5], ["Sn", "4i", 0.0877, 0, 0.2872], ["Sn", "4i", 0.4278, 0, 0.1124], ["Sn", "8j", 0.2083, 0.2494, 0.2057]], "relaxed_in": "r²SCAN", "starting_structure": "a guess, made by putting other elements into a known structure and scaling its cell"}, "values": {"mean_charges_e": {"Y": 1.61, "Fe": -0.19, "Sn": -0.53}, "charges_of_unlike_sites_e": {"Fe1": 0.04, "Fe2": -0.3, "Fe3": -0.31, "Sn1": -0.34, "Sn2": -0.63, "Sn3": -0.59, "Sn4": -0.54}, "mean_basin_volumes_Å3": {"Y": 17.2, "Fe": 16.0, "Sn": 25.8}}, "ground_state": {"method": "r²SCAN", "program": "our DFT code", "energy_above_hull_meV_per_atom": 213, "magnetic_order": "antiferromagnetic"}, "notes_on_the_results": {"notes": ["The remaining notes are on the crystal's structure and ground state.", "The crystal's relaxation began in space group Ibam with 20 atoms in the primitive cell, and didn't keep that symmetry."]}, "run_times": {"this_property": ["Our DFT code, r²SCAN single point with Bader charges (40 atoms, 128 k-points, spin-polarised): 24 min on 16 vCPUs (Intel Xeon)."]}}